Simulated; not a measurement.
{"formula": "Ga3AlN4", "space_group": "Pm", "property": "point defect", "of": {"defect": "Si on Al's site"}, "method": {"name": "r²SCAN supercell at one k-point, searched from several starting structures in PBEsol, corrected for its size, and set against HSE06's band edges", "program": "VASP 6.6.1, with our DFT code for the band edges and the permittivity, and pydefect 0.10.1 for the correction", "known_error": "Twenty donors' levels were 0.15 eV from measured ones on average, but the seven deeper than 0.1 eV were 0.4 off and the worst 1.4; formation energies were 0.5 eV off for Schottky and Frenkel pairs, nearly all in halides, and a like calculation of neutral oxygen vacancies was 0.8 eV off."}, "notes": ["Charges from +1 to −1 were calculated, in a supercell of 64 atoms whose images lie 9.8 Å apart. There, at one mean-value k-point, away from Γ, VASP relaxed nine defect structures with PBEsol, and then, with r²SCAN, the best at each charge that the defect held. A relaxation stops, often at its first step in the second functional, once it is predicted to gain under 4 meV more in the first or 8 meV in the second, and that gain is counted. One that runs out of steps may have up to 50 meV left. The size correction (after Kumagai and Oba) uses a static permittivity of 9.0 to 10.1 by axis.", "The remaining notes are on the crystal's structure and ground state.", "The gap in r²SCAN is typically 20 to 30% too narrow, by our tests."], "caution": "Some of these results are doubtful; see the notes after them.", "structure": {"cell": {"a": 5.139, "b": 3.163, "c": 5.477, "beta": 90.04}, "sites": [["Ga", "1a", 0, 0, 0], ["Ga", "1a", 0.4994, 0, 0.6653], ["Ga", "1b", 0.0001, 0.5, 0.4964], ["Al", "1b", 0.4987, 0.5, 0.1642], ["N", "1a", 0.3819, 0, 0.0055], ["N", "1a", 0.879, 0, 0.6653], ["N", "1b", 0.3798, 0.5, 0.4909], ["N", "1b", 0.8675, 0.5, 0.1642]], "relaxed_in": "r²SCAN", "starting_structure": "a calculated one from the Materials Project"}, "values": {"host_band_gap_eV": 3.72, "stable_charges": [1, 0], "transition_levels": [{"charges": "+1/0", "above_valence_band_eV": 3.68, "below_conduction_band_eV": 0.04, "kind": "shallow donor"}], "formation_energy_with_fermi_level_at_valence_band_top_eV": {"+1": -2.22, "0": 1.46}, "formation_energy_with_fermi_level_in_mid_gap_eV": -0.36, "growth_for_these_energies": {"favours_the_defect": "most", "chemical_potentials_from_elements_at_0_K_eV": {"Si": -1.25, "Al": -1.96}, "in_equilibrium_with": ["elemental Ga", "solid GaN from the Materials Project", "solid Si₃N₄ from the Materials Project"]}}, "ground_state": {"method": "r²SCAN", "program": "our DFT code", "energy_above_hull_meV_per_atom": 4, "magnetic_order": "none"}, "notes_on_the_results": {"notes": ["Aligned by the mean electrostatic potential, HSE06's valence-band top lies 0.58 eV below r²SCAN's, and its conduction-band bottom 0.26 eV above r²SCAN's, whose gap is 2.88 eV with the supercell's settings. Unless it is said below, a deep level stays put while those edges move, so its depth changes by that edge's shift.", "The level (+1/0) is shallow: no deeper state of its electron was found by a search that began in PBEsol, and a hydrogen-like model with a calculated band mass of 0.23 free-electron masses binds it by roughly 0.035 eV.", "At a charge of +1, it has 4 N at 1.79 Å, where Al had 4 N at 1.90 Å.", "These energies put the crystal 4 meV per atom above its competing phases of other formulas, which is within the functional's error, so it is taken as level with them, which narrows the chemical potentials' range or fixes them.", "At a charge of −1 the extra electrons spread widely from each of the search's usual starting structures that settled in PBEsol, whose conduction band lies too low. So four distorted starting structures were relaxed again at a k-point where that band lies 0.79 eV higher. The lowest structure that kept those electrons localised was relaxed in r²SCAN at the usual k-point, and kept them there too.", "With the Fermi level at the valence-band top, the formation energy is 7.34 eV at a charge of −1. By these runs that charge is never stable, and in a larger cell the defect may not keep it.", "N₂ is taken as no richer than at 1000 K and 1 bar, and all else is at 0 K. With the Fermi level less than 2.22 eV above the valence-band top its energy is below zero, so it would form until it had pushed the Fermi level back.", "Only the nearest neighbours are listed, so longer bonds may be left out. HSE06 often makes so wide a gap too narrow, by a few tenths of an eV or, in the widest, by over 2 eV, so levels may lie further from one edge or both than is given, and one just inside the true gap may be missed. The edges' error also passes into the formation energies of charged states, and of those with a shallow or localised carrier.", "The remaining notes are on the crystal's structure and ground state.", "An estimate puts this formula's other structure higher. It rests on a stored DFT result in our DFT code's r²SCAN."]}, "run_times": {"this_property": ["Our DFT code, r²SCAN single point (8 atoms, 90 k-points): 5 s on 4 vCPUs (AMD EPYC 9R45).", "Our DFT code, HSE06 single point with band energies (8 atoms, 108 k-points, bands at 1 k-point): 26 s on 16 vCPUs (Intel Xeon).", "Our DFT code, r²SCAN single point with band energies (8 atoms, 216 k-points, bands at 4 k-points): 6 s on 4 vCPUs (AMD EPYC 9R45).", "Our DFT code, r²SCAN DFPT Γ-point phonons, permittivity and Born charges with their ground state (8 atoms, 168 k-points, further k-points of its own for the field's response): 50 s on 4 vCPUs (Intel Xeon Platinum 8488C).", "pydefect, finite-size charge corrections, 9 runs: 2 s each on 4 vCPUs (Intel Xeon), summing to 18 s.", "Its runs, timed or not, include those on the perfect crystal, and any on an element, but not those behind its hull of competing phases."]}}